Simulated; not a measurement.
{"formula": "La2ZnZrO6", "space_group": "R-3", "property": "relaxed structure and formation energy", "method": {"name": "r²SCAN", "program": "dft", "known_error": "On oxides and halides in our tests, it missed measured formation enthalpies by 0.07 eV per atom and volumes by 1% on average. Its competing phases and elements may have used any of our builds. Put on one zero, their energies agreed within 0.13 meV per atom in nine of ten, but about one magnetic run in fifty ended in another state."}, "notes": ["A learned potential took the relaxation's first steps, and DFT finished it. No distortion of lower symmetry was looked for, except any that an order of spins or orbitals brings, so the crystal may be unstable against one.", "The hull is built from a list of measured and predicted phases of these elements, in the same method. Most of those were relaxed by a learned potential and then loosely by DFT, which in a few left the potential's cell as it was.", "In our tests the cohesive energies of 22 transition metals missed by 0.4 eV per atom on average, and a compound carries its elements' errors in proportion.", "Through its 9 O, La shares faces with 1 Zn and 1 Zr, edges with 6 La, 3 Zn and 3 Zr, and corners with 6 La. Through its 6 O, Zn shares faces with 2 La, edges with 6 La, and corners with 6 Zr. Through its 6 O, Zr shares faces with 2 La, edges with 6 La, and corners with 6 Zn.", "Our list of phases has no other structure of this formula, so none was compared.", "The gap in r²SCAN is typically 20 to 30% too narrow, by our tests."], "values": {"formation_energy_eV_per_atom": -3.282, "energy_above_hull_meV_per_atom": 57, "cohesive_energy_eV_per_atom": 6.49, "band_gap_eV": 4.28, "gap_is_direct": true, "least_direct_gap_eV": 4.28, "density_g_per_cm3": 6.62, "volume_Å3_per_atom": 13.31, "magnetic_order": "none", "dimensions_of_bonding": 3, "is_polar": false, "nearest_neighbours_Å": {"Zr–O": 2.08, "Zn–O": 2.11, "La–O": 2.36}, "neighbours": {"La": "9 O (3 at 2.36, 3 at 2.84 and 3 at 2.93 Å) [3 more O at 3.42 Å]", "Zn": "6 O at 2.11 Å [ZnO₆ octahedron]", "Zr": "6 O at 2.08 Å [ZrO₆ octahedron]", "O": "1 Zr at 2.08 Å, 1 Zn at 2.11 Å (Zr–O–Zn 151°) and 3 La (1 at 2.36, 1 at 2.84 and 1 at 2.93 Å)"}, "shortest_distances_of_other_pairs_Å": {"La–Zn": 3.4, "La–Zr": 3.5, "La–La": 3.99}, "lowest_mixture_of_other_formulas": [{"formula": "La2Zr2O7", "space_group": "Fd-3m", "share_of_atoms": 0.55, "formation_energy_eV_per_atom": -3.801, "structure_is_from": "the Materials Project"}, {"formula": "La2O3", "space_group": "P-3m1", "share_of_atoms": 0.25, "formation_energy_eV_per_atom": -3.683, "structure_is_from": "the Materials Project"}, {"formula": "ZnO", "space_group": "P6_3mc", "share_of_atoms": 0.2, "formation_energy_eV_per_atom": -1.636, "structure_is_from": "the Materials Project"}], "energy_above_that_mixture_meV_per_atom": 57}, "structure": {"cell": {"a": 5.782, "c": 13.79}, "sites": [["La", "6c", 0, 0, 0.2462], ["Zn", "3a", 0, 0, 0], ["Zr", "3b", 0, 0, 0.5], ["O", "18f", 0.0015, 0.4097, 0.2493]], "relaxed_in": "r²SCAN", "before_relaxation": {"source": "a calculated one from the Alexandria database", "space_group": "R-3", "cell": {"a": 5.84, "c": 13.939}, "sites": [["La", "6c", 0, 0, 0.2439], ["Zn", "3a", 0, 0, 0], ["Zr", "3b", 0, 0, 0.5], ["O", "18f", 0.0006, 0.4036, 0.2485]]}}, "notes_on_the_results": {"notes": ["The formation energy is relative to double hcp La, hcp Zn, ω-Zr (lower in r²SCAN than its usual form) and O₂ molecules.", "No moments survive from a start with parallel spins.", "The band gap is direct, at the zone-boundary point k = (0.5, 0, 0.5). Here k is in the reciprocal axes of the conventional cell."]}, "run_times": {"relaxation_and_ground_state": ["The learned potential PET-MAD, first guess at the structure, which DFT may not use (10 atoms): 16 s on 4 vCPUs (AMD EPYC).", "r²SCAN single point, 2 runs (10 atoms): 10 s (4×4×4 k-mesh, spin-polarised) and 12 s (7×7×7 k-mesh) on 4 vCPUs (AMD EPYC).", "r²SCAN relaxation (10 atoms, 4×4×4 k-mesh, 5 steps): 10 s on 4 vCPUs (AMD EPYC).", "r²SCAN single point with band energies, 2 runs (10 atoms, 4×4×4 k-mesh): 8 s (bands at 30 k-points) and 10 s (bands at 89 k-points) on 4 vCPUs (AMD EPYC).", "Together these used 4.4 vCPU-minutes."]}}